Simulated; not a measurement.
{"formula": "BaAgSe2", "space_group": "P4/nmm", "property": "relaxed structure and formation energy", "method": {"name": "r²SCAN+rVV10", "program": "dft"}, "notes": ["A learned potential took the relaxation's first steps, and DFT finished it. No distortion of lower symmetry was looked for, except any that an order of spins or orbitals brings, so the crystal may be unstable against one.", "The hull is built from a list of measured and predicted phases of these elements, in the same method. Most of those were relaxed by a learned potential and then loosely by DFT, which in a few left the potential's cell as it was.", "In our tests the cohesive energies of 22 transition metals missed by 0.4 eV per atom on average, and a compound carries its elements' errors in proportion.", "The states at the Fermi level are averaged over about 0.1 eV.", "A label such as Se1 counts that element's sites, in the structure's order.", "The formation energy is relative to fcc Ag, bcc Ba and trigonal Se.", "Our list of phases has no other structure of this formula, so none was compared."], "values": {"formation_energy_eV_per_atom": -1.213, "energy_above_hull_meV_per_atom": 58, "cohesive_energy_eV_per_atom": 3.91, "band_gap_eV": 0.0, "states_at_fermi_level_per_eV_per_atom": 0.12, "unenhanced_sommerfeld_coefficient_mJ_per_K2_per_mol_of_atoms": 0.29, "density_g_per_cm3": 6.39, "volume_Å3_per_atom": 26.2, "magnetic_order": "none", "dimensions_of_bonding": 3, "is_polar": false, "nearest_neighbours_Å": {"Ag–Se": 2.77, "Se–Se": 3.08, "Ba–Se": 3.25}, "neighbours": {"Ag": "4 Se at 2.77 Å and 4 Ag at 3.08 Å [AgSe₄ tetrahedron, angles 104 to 112°]", "Ba": "8 Se (4 at 3.25 and 4 at 3.39 Å)", "Se1": "4 Se at 3.08 Å and 4 Ba at 3.25 Å", "Se2": "4 Ag at 2.77 Å and 4 Ba at 3.39 Å"}, "shortest_distances_of_other_pairs_Å": {"Ag–Ba": 3.8}, "lowest_mixture_of_other_formulas": [{"formula": "BaAg2Se2", "space_group": "Pnma", "share_of_atoms": 0.625, "formation_energy_eV_per_atom": -1.047, "structure_is_by_analogy": true}, {"formula": "BaSe3", "space_group": "P-42_1m", "share_of_atoms": 0.25, "formation_energy_eV_per_atom": -1.266, "structure_is_from": "the Materials Project"}, {"formula": "BaSe", "space_group": "Fm-3m", "share_of_atoms": 0.125, "formation_energy_eV_per_atom": -2.395, "structure_is_from": "the Materials Project"}], "energy_above_that_mixture_meV_per_atom": 58}, "structure": {"origin_choice": 2, "cell": {"a": 4.357, "c": 11.043}, "sites": [["Ag", "2a", 0.75, 0.25, 0], ["Ba", "2c", 0.25, 0.25, 0.2818], ["Se", "2b", 0.75, 0.25, 0.5], ["Se", "2c", 0.25, 0.25, 0.8452]], "relaxed_in": "r²SCAN+rVV10", "before_relaxation": {"source": "a calculated one from the Alexandria database", "space_group": "P4/nmm", "origin_choice": 2, "cell": {"a": 4.413, "c": 11.246}, "sites": [["Ag", "2a", 0.75, 0.25, 0], ["Ba", "2c", 0.25, 0.25, 0.2823], ["Se", "2b", 0.75, 0.25, 0.5], ["Se", "2c", 0.25, 0.25, 0.8459]]}}, "notes_on_the_results": {"notes": ["Through its 4 Se, Ag shares edges with 4 Ag and 4 Ba, and corners with 4 Ag (Ag–Se–Ag 104°) and 8 Ba. Through its 8 Se, Ba shares faces with 4 Ba, edges with 4 Ag and 4 Ba, and corners with 8 Ag and 4 Ba.", "No lower state came from starting with parallel spins."], "on_the_method": {"known_error": "On compounds with a large volume per atom in our tests, it missed measured formation enthalpies by 0.06 eV per atom and volumes by 1.7% on average. Its competing phases and elements may have used any of our builds. Put on one zero, their energies agreed within 0.13 meV per atom in nine of ten, but about one magnetic run in fifty ended in another state."}}, "run_times": {"relaxation_and_ground_state": ["The learned potential PET-MAD, first guess at the structure, which DFT may not use (8 atoms): 16 s on 4 vCPUs (AMD EPYC).", "r²SCAN+rVV10 single point, 5 runs (8 atoms): from 9 s (144 k-points, light settings) to 16 s (384 k-points) on 4 vCPUs (AMD EPYC), summing to 60 s.", "r²SCAN+rVV10 relaxation (8 atoms, 196 k-points, 5 steps): 8 s on 16 vCPUs (AMD EPYC).", "r²SCAN+rVV10 single point with band energies (8 atoms, 256 k-points, bands at 121 k-points): 12 s on 16 vCPUs (AMD EPYC).", "Together these used 10 vCPU-minutes."]}}